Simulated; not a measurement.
{"formula": "C7H24NNaO5S2", "space_group": "P-1", "property": "relaxed structure and formation energy", "method": {"name": "r²SCAN+rVV10", "program": "dft", "known_error": "On molecular and organic crystals with hydrogen in our tests, none with a Hubbard U, it put 14 formation energies 0.1 eV per atom below their measured enthalpies, and made volumes 5% too small, on average. Its competing phases and elements may have used any of our builds. Put on one zero, their energies agreed within 0.13 meV per atom in nine of ten, but about one magnetic run in fifty ended in another state."}, "notes": ["The hull is built from a list of measured and predicted phases of these elements, in the same method. Most of those were relaxed by a learned potential and then loosely by DFT, which in a few left the potential's cell as it was.", "The formation energy leaves out zero-point energy, which matters with so much hydrogen.", "The cohesive energy is relative to free atoms, and not to free molecules.", "An organic compound can lie far above the hull and still keep, since its bonds change only over high barriers.", "The groups are judged by their atoms' distances, and leave out bonds to metals.", "A label such as C1 counts that element's sites, in the structure's order.", "The formation energy is relative to bcc Na, graphite, O₂ molecules, N₂ molecules, H₂ molecules and orthorhombic S₈.", "Our list of phases has no other structure of this formula, so none was compared.", "In a crystal of molecules, the gap in r²SCAN+rVV10 was typically 35 to 45% narrower than by G₀W₀ in our tests."], "values": {"formation_energy_eV_per_atom": -0.533, "energy_above_hull_meV_per_atom": 58, "cohesive_energy_eV_per_atom": 3.94, "band_gap_eV": 2.95, "gap_is_direct": true, "least_direct_gap_eV": 2.95, "density_g_per_cm3": 1.34, "volume_Å3_per_atom": 8.97, "magnetic_order": "none", "covalent_groups_of_non_metals_per_formula_unit": {"C7H14NS2": 1, "H2O": 5}, "dimensions_of_bonding": 0, "is_polar": false, "nearest_neighbours_Å": {"O–H": 0.97, "C–H": 1.09, "C–N": 1.34, "C–S": 1.71, "Na–O": 2.35}, "neighbours": {"Na": "6 O at 2.35 to 2.43 Å [NaO₆ octahedron, angles 82 to 98°]", "C1, C3, C5 and C6": "3 H at 1.09 Å and 1 C at 1.52 Å", "C2": "1 N at 1.34 Å and 2 S at 1.71 and 1.74 Å", "C4 and C7": "1 H at 1.09 Å, 1 N at 1.48 to 1.49 Å and 2 C at 1.52 Å", "O1, O3, O4 and O5": "2 H at 0.98 to 0.99 Å (103 to 108° apart) and 1 Na at 2.36 to 2.43 Å", "O2": "2 H at 0.97 and 0.98 Å (104° apart) and 2 Na at 2.35 and 2.39 Å (Na–O–Na 91°)", "N": "3 C (1 at 1.34, 1 at 1.48 and 1 at 1.49 Å)", "H1, H2, H3, H5, H9, H11, H13, H14, H18, H20, H21, H22, H23 and H24": "1 C at 1.09 Å", "H4, H6, H7, H8, H10 and H16": "1 O at 0.97 to 0.98 Å, facing 1 S at 2.27 to 2.35 Å (O–H···S 152 to 173°)", "H12, H15, H17 and H19": "1 O at 0.98 to 0.99 Å, facing 1 O at 1.75 to 1.86 Å (O–H···O 162 to 176°)", "S1 and S2": "1 C at 1.71 to 1.74 Å"}, "shortest_distances_of_other_pairs_Å": {"Na–Na": 3.38}, "lowest_mixture_of_other_formulas": [{"formula": "Na2S·9H2O", "space_group": "P4_322", "share_of_atoms": 0.375, "formation_energy_eV_per_atom": -1.112}, {"formula": "CH4", "space_group": "I-43m", "share_of_atoms": 0.312, "formation_energy_eV_per_atom": -0.258, "structure_is_from": "the Materials Project"}, {"formula": "C", "share_of_atoms": 0.113}, {"formula": "(NH4)2S5", "space_group": "P2_1/c", "share_of_atoms": 0.094, "formation_energy_eV_per_atom": -0.3, "structure_is_from": "the Materials Project"}, {"formula": "(NH4)2S", "space_group": "Fm-3m", "share_of_atoms": 0.069, "formation_energy_eV_per_atom": -0.377, "structure_is_from": "OQMD"}, {"formula": "H2O", "space_group": "R-3", "share_of_atoms": 0.037, "formation_energy_eV_per_atom": -1.067, "structure_is_from": "the Materials Project"}], "energy_above_that_mixture_meV_per_atom": 58}, "structure": {"cell": {"a": 5.836, "b": 7.58, "c": 17.011, "alpha": 93.38, "beta": 95.96, "gamma": 105.69}, "sites": [["Na", "2i", 0.0043, 0.1661, 0.0712], ["C", "2i", 0.0476, 0.264, 0.5342], ["C", "2i", 0.1847, 0.2934, 0.7209], ["C", "2i", 0.2634, 0.4455, 0.3289], ["C", "2i", 0.2937, 0.3, 0.582], ["C", "2i", 0.3959, 0.136, 0.5758], ["C", "2i", 0.407, 0.7061, 0.6362], ["C", "2i", 0.4846, 0.5628, 0.6829], ["O", "2i", 0.2188, 0.473, 0.1171], ["O", "2i", 0.2226, 0.1461, 0.9644], ["O", "2i", 0.2439, 0.8418, 0.8224], ["O", "2i", 0.2678, 0.02, 0.1414], ["O", "2i", 0.2833, 0.7674, 0.0217], ["N", "2i", 0.3085, 0.3791, 0.6652], ["H", "2i", -0.0204, 0.3842, 0.5399], ["H", "2i", 0.0815, 0.8535, 0.4472], ["H", "2i", 0.0648, 0.2348, 0.4717], ["H", "2i", 0.132, 0.5326, 0.1513], ["H", "2i", 0.1384, 0.3117, 0.3078], ["H", "2i", 0.1767, 0.903, 0.7805], ["H", "2i", 0.1969, 0.2108, 0.9179], ["H", "2i", 0.1964, 0.9721, 0.1884], ["H", "2i", 0.2119, 0.5507, 0.2958], ["H", "2i", 0.2148, 0.7124, 0.8036], ["H", "2i", 0.2438, 0.473, 0.3913], ["H", "2i", 0.251, 0.6493, 0.0446], ["H", "2i", 0.2289, 0.7131, 0.6475], ["H", "2i", 0.2754, 0.0144, 0.5948], ["H", "2i", 0.2708, 0.8539, 0.0656], ["H", "2i", 0.3857, 0.5068, 0.142], ["H", "2i", 0.3981, 0.1725, 0.9743], ["H", "2i", 0.4177, 0.1078, 0.5137], ["H", "2i", 0.4409, 0.0699, 0.1581], ["H", "2i", 0.4131, 0.4107, 0.5553], ["H", "2i", 0.4035, 0.6789, 0.5721], ["H", "2i", 0.4294, 0.8361, 0.3886], ["H", "2i", 0.4664, 0.159, 0.3459], ["H", "2i", 0.4846, 0.6003, 0.7456], ["S", "2i", 0.0085, 0.9234, 0.2985], ["S", "2i", 0.2138, 0.4045, 0.8157]], "relaxed_in": "r²SCAN+rVV10", "before_relaxation": {"source": "a measured one from the Crystallography Open Database", "space_group": "P-1", "cell": {"a": 5.947, "b": 7.719, "c": 17.425, "alpha": 92.18, "beta": 95.09, "gamma": 106.85}, "sites": [["Na", "2i", 0.0043, 0.1645, 0.0717], ["C", "2i", 0.0607, 0.265, 0.5415], ["C", "2i", 0.1917, 0.3, 0.7236], ["C", "2i", 0.2566, 0.4486, 0.3306], ["C", "2i", 0.3005, 0.2941, 0.5874], ["C", "2i", 0.3861, 0.1265, 0.5857], ["C", "2i", 0.4245, 0.6983, 0.6306], ["C", "2i", 0.4958, 0.5613, 0.6801], ["O", "2i", 0.2095, 0.4703, 0.1166], ["O", "2i", 0.2188, 0.1498, 0.9633], ["O", "2i", 0.2433, 0.8479, 0.8224], ["O", "2i", 0.2667, 0.0155, 0.1365], ["O", "2i", 0.2812, 0.7683, 0.0182], ["N", "2i", 0.3175, 0.3789, 0.6672], ["H", "2i", 0.01, 0.379, 0.5419], ["H", "2i", 0.057, 0.825, 0.4404], ["H", "2i", 0.074, 0.232, 0.4886], ["H", "2i", 0.14, 0.516, 0.1473], ["H", "2i", 0.148, 0.332, 0.3159], ["H", "2i", 0.187, 0.898, 0.7874], ["H", "2i", 0.203, 0.209, 0.9248], ["H", "2i", 0.209, 0.97, 0.1766], ["H", "2i", 0.22, 0.543, 0.3003], ["H", "2i", 0.227, 0.741, 0.8041], ["H", "2i", 0.235, 0.475, 0.384], ["H", "2i", 0.25, 0.666, 0.0362], ["H", "2i", 0.264, 0.708, 0.6398], ["H", "2i", 0.274, 0.026, 0.6016], ["H", "2i", 0.281, 0.839, 0.0552], ["H", "2i", 0.349, 0.499, 0.1391], ["H", "2i", 0.362, 0.168, 0.9732], ["H", "2i", 0.402, 0.095, 0.5321], ["H", "2i", 0.412, 0.061, 0.1505], ["H", "2i", 0.415, 0.388, 0.5615], ["H", "2i", 0.421, 0.671, 0.5767], ["H", "2i", 0.456, 0.848, 0.3828], ["H", "2i", 0.463, 0.183, 0.3566], ["H", "2i", 0.496, 0.599, 0.7355], ["S", "2i", 0.0097, 0.9112, 0.2914], ["S", "2i", 0.2265, 0.4139, 0.8145]]}}, "measured": ["Measured at 150 K: a = 5.947 Å, b = 7.719 Å, c = 17.425 Å, α = 92.18°, β = 95.09° and γ = 106.85° (Angeloski et al., CrystEngComm, 2016; COD 7226267). The relaxed volume is 5.7% smaller. In the measured cell, the relaxed fractional coordinates put every atom but H within 0.20 Å of its measured place, and every H within 0.36 Å. A measured place of H is often rough, above all where it was found with X-rays, which hardly see H and put it too near the atom that it is bonded to."], "notes_on_the_results": {"notes": ["DFT reaches this structure both by itself and after a learned potential has taken the relaxation's first steps. No distortion of lower symmetry was looked for, except any that an order of spins or orbitals brings, so the crystal may be unstable against one.", "Its volume ends 6% smaller than in the measured structure from which it began. The calculation leaves out thermal and zero-point expansion.", "Through its 6 O, Na shares an edge with 1 Na. That count leaves out C, N and S.", "The strongest bonds, judged by their lengths, form separate Na₂O₁₀H₂₀ and C₇H₁₄NS₂ groups, and the shortest contact between those is O–H at 1.77 Å. That joins two of one kind of part, and not parts of different kinds. Between atoms other than H it is O–O at 2.75 Å.", "No moments survive from a start with parallel spins.", "The band gap is direct, at the zone-boundary point k = (−0.5, 0.5, 0.5). The conduction bands are as low at the zone-boundary point k = (0.5, −0.5, 0), to within 0.01 eV. Here k is in the reciprocal axes of the conventional cell."]}, "run_times": {"relaxation_and_ground_state": ["The learned potential PET-MAD, first guess at the structure, which DFT may not use (80 atoms): 53 s on 4 vCPUs (AMD EPYC).", "r²SCAN+rVV10 single point, 2 runs (80 atoms, 12 k-points, spin-polarised): 23 s each on 16 vCPUs (Intel Xeon).", "r²SCAN+rVV10 relaxation, 4 runs (80 atoms): from 16 s (12 k-points, 8 steps) to 42 s (12 k-points, 11 steps) on 16 vCPUs, summing to 2.3 min.", "r²SCAN+rVV10 single point with band energies, 3 runs (80 atoms, 12 k-points): from 15 s (bands at 53 k-points) to 57 s (bands at 69 k-points) on 16 vCPUs, summing to 93 s.", "Together these used 77 vCPU-minutes."]}}